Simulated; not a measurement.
{"material": "amorphous Nb₅₁Ta₄₉ oxide", "nominal_atomic_percent": {"Nb": 14.57, "O": 71.43, "Ta": 14.0}, "how_its_cells_were_made": "The learned potential PET-MAD-S 1.6 cooled 6 melts of about 98 atoms (starting temperature 4000 to 4400 K) at 89 to 98 K/ps, with its pressure corrected to DFT's, to 45% of their starting temperature, and then to 300 K in a few ps. VASP, in r²SCAN+rVV10 without spin, then relaxed each glass's atoms and volume at 0 K. Springs kept the hot anions from pairing. So fast a quench leaves more disorder than a real glass has, and the composition may really crystallise or unmix.", "cell": "Number 1 of 6. One cell's values scatter about the glass's.", "atoms_in_the_cell": {"Nb": 14, "O": 70, "Ta": 14}, "structure": {"method": "A learned potential's quench, last relaxed in r²SCAN+rVV10 by our DFT code.", "cubic_cell_side_angstrom": 11.046, "positions_angstrom": {"Nb": [[7.01, 4.33, 3.25], [8.91, 5.01, 0.4], [0.01, 3.43, 10.0], [4.24, 6.75, 3.0], [0.87, 2.48, 4.96], [7.19, 4.23, 8.71], [5.21, 1.34, 1.69], [2.48, 9.94, 7.56], [10.98, 5.67, 6.71], [3.34, 5.04, 5.7], [2.41, 0.73, 10.36], [3.7, 4.05, 9.12], [6.24, 9.13, 2.98], [3.84, 0.58, 4.75]], "O": [[1.88, 5.75, 6.55], [5.43, 5.37, 9.15], [9.19, 9.48, 6.36], [10.74, 2.11, 8.84], [3.64, 5.92, 1.45], [0.11, 4.79, 8.38], [2.35, 10.15, 0.24], [9.02, 6.55, 1.41], [7.63, 2.82, 7.48], [3.84, 10.74, 9.05], [8.24, 6.61, 10.11], [7.92, 9.4, 3.88], [4.88, 10.21, 4.31], [8.92, 4.07, 9.5], [5.93, 2.95, 2.22], [5.57, 3.03, 8.92], [4.28, 3.98, 10.96], [0.12, 2.45, 3.15], [0.66, 7.27, 8.25], [10.28, 1.02, 5.56], [7.09, 5.35, 7.2], [1.39, 7.63, 10.91], [6.98, 4.58, 10.95], [2.81, 6.7, 4.27], [7.24, 3.09, 4.66], [10.05, 3.16, 0.61], [7.39, 9.66, 10.9], [7.75, 0.48, 5.39], [9.0, 9.05, 9.24], [7.65, 5.66, 4.44], [3.41, 8.44, 8.26], [3.81, 1.14, 2.78], [7.1, 8.18, 1.67], [5.98, 5.71, 2.13], [3.35, 0.17, 6.6], [1.83, 4.12, 9.92], [5.87, 0.71, 7.4], [10.93, 9.58, 4.27], [1.38, 0.12, 8.88], [1.95, 0.99, 4.5], [4.44, 8.43, 2.28], [10.16, 8.85, 0.66], [9.12, 0.37, 8.19], [3.28, 2.13, 9.07], [0.6, 10.09, 7.02], [10.81, 4.17, 5.66], [1.12, 2.04, 6.79], [6.49, 8.16, 8.4], [1.54, 8.3, 2.61], [2.37, 3.72, 4.77], [3.89, 4.03, 7.16], [4.33, 1.12, 0.02], [6.25, 10.93, 2.12], [9.28, 0.59, 2.97], [7.18, 7.97, 6.09], [9.48, 0.63, 0.12], [2.41, 8.95, 5.78], [0.49, 10.89, 1.77], [8.43, 4.15, 2.16], [1.12, 1.86, 0.06], [5.07, 7.29, 10.61], [4.72, 6.55, 6.77], [6.8, 0.94, 9.97], [5.0, 1.94, 5.25], [4.99, 5.2, 4.51], [10.77, 5.41, 10.76], [3.1, 6.0, 9.14], [9.36, 6.69, 7.24], [5.74, 7.58, 4.14], [0.07, 7.01, 5.2]], "Ta": [[8.39, 10.94, 9.91], [1.2, 6.24, 9.61], [5.25, 5.55, 0.31], [0.96, 9.08, 1.05], [6.38, 6.39, 5.66], [9.28, 10.49, 4.6], [8.44, 8.26, 7.53], [10.86, 0.72, 7.4], [8.45, 8.08, 0.2], [5.13, 1.11, 9.03], [6.8, 1.85, 6.05], [10.47, 1.36, 1.74], [4.87, 7.31, 8.66], [1.24, 8.23, 4.55]]}}, "density": {"method": "The volume that VASP's r²SCAN+rVV10 gave after the learned potential's quench.", "known_error": "It was 4% from the measured density (root mean square) in 45 oxide glasses and dense films.", "g_per_cm3": 6.1}, "thermal_conductivity": {"method": "Calculated by the harmonic theory of Allen and Feldman, in r²SCAN+rVV10 without spin, by our plane-wave PAW DFT code. That relaxed the cell's atoms again at its volume, to 0.003 eV/Å, and found its force constants by perturbation theory, at 500 eV and Γ. They were interpolated to 4×4×4 wavevectors, with the long-ranged forces of the Born charges. A mode's diffusivity sums its couplings to the others by the heat flux, and we gave that sum's delta function a Gaussian's standard deviation of 1.1 meV, which is four spacings of the lower half of the modes. The modes have Bose–Einstein statistics, and the structure is frozen at every temperature. Anharmonicity, the long free paths of sound waves, any electrons' heat and a film's interfaces are left out.", "known_error": "It usually reads low, and it failed its check on films. For about 55 bulk oxide glasses at room temperature, it gave a median 0.8 of the measured value, and 0.65 to 1.1 for eight in ten. About a quarter of those were measured as diffusivities, which we multiplied by our own heat capacities. For 19 oxide and nitride films the median was 0.8 too, but that range was 0.5 to 1.6, and it predicted the changes between one laboratory's films no better than assuming none. In–Zn and In–Ga–Zn oxides read 0.45 to 0.75, and no oxide of Hf or Zr could be checked. Other temperatures are nearly unchecked, and the cold values can be much lower still, as Si₃N₄'s was at 100 K.", "at_300_k_w_per_m_k": 0.744, "along_x_y_and_z_at_300_k_w_per_m_k": [0.702, 0.753, 0.778], "by_temperature_w_per_m_k": {"100 K": 0.379, "150 K": 0.521, "200 K": 0.62, "250 K": 0.692, "300 K": 0.744, "400 K": 0.813, "500 K": 0.853, "600 K": 0.878}}, "dielectric_response": {"method": "Perturbation theory in r²SCAN+rVV10 by our DFT code, on a shifted 2×2×2 mesh, with the ions' part from the harmonic modes at Γ. One soft mode can dominate that part in a cell.", "known_error": "These weren't themselves checked against measurements. In 356 oxide cells both constants were a median 2% above those of a method in VASP, whose static constant erred by about 25% against measured oxides. That one was 1.6 to 1.8 times too high for five of nine films with much La or Zr, and only 0.4 to 0.6 of the four highest measured constants, those of Nb₂O₅, SrTa₂O₆, LaLuO₃ and a bismuth borate.", "electronic_dielectric_constant": 4.64, "static_dielectric_constant": 24.1, "mean_born_charges_e": {"Nb": 6.35, "O": -2.54, "Ta": 6.35}}, "run_times": ["r²SCAN+rVV10 relaxation, perturbation theory with a field and Allen–Feldman sums in our DFT code (98 atoms): 569 s on 16 vCPUs (AMD EPYC)."]}